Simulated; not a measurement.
{"formula": "Ti2AlN", "space_group": "P6_3/mmc", "property": "relaxed structure and ground state", "method": {"name": "PBE0", "program": "dft", "in_general": "The crystal is relaxed with density functional theory in a plane-wave PAW code, using PBE0, a hybrid functional with a quarter of exact exchange, with spin. DFT starts from a learned potential's guess (PET-MAD or PET-OMat) where that lies near the starting structure, and from the starting structure too where the guess goes far. A few collinear magnetic orders are tried wherever a moment survives, and the relaxation keeps the starting symmetry unless such an order lowers it. All this is at 0 K, for perfectly ordered crystals, without zero-point energy, spin–orbit coupling, a Hubbard U or long-range dispersion forces. Here r²SCAN relaxes each crystal first and searches its magnetic orders. PBE0 then relaxes it again on a coarser k-mesh, and its energy is corrected to the usual mesh by the change that r²SCAN shows between the two. In HSE06, where we tested it, that leaves an error of about 2 meV per atom in an insulator, and up to 20 in a metal. Where both functionals give a crystal no moments and a gap of over 0.15 eV, and r²SCAN shows that the coarser mesh displaces its structure, that is corrected in the same way."}, "notes": ["PBE0 began from r²SCAN's result, and ran on a coarser k-mesh. Its energy is corrected to the usual mesh by the change that r²SCAN shows between the two, which in a metal leaves it uncertain by 5 to 20 meV per atom."], "structure": {"cell": {"a": 2.96, "c": 13.553}, "sites": [["Ti", "4f", "1/3", "2/3", 0.5858], ["Al", "2c", "1/3", "2/3", 0.25], ["N", "2a", 0, 0, 0]], "relaxed_in": "PBE0", "starting_structure": "a calculated one from the Materials Project", "before_relaxation": {"space_group": "P6_3/mmc", "cell": {"a": 2.98, "c": 13.624}, "sites": [["Ti", "4f", "1/3", "2/3", 0.5858], ["Al", "2c", "1/3", "2/3", 0.25], ["N", "2a", 0, 0, 0]]}}, "values": {"volume_Å3_per_atom": 12.85, "density_g_per_cm3": 4.42, "band_gap_eV": 0.0, "magnetic_order": "none"}, "notes_on_the_results": {"notes": ["Relaxed Ti₂AlN: space group P6_3/mmc, 8 atoms in the primitive cell, 12.85 Å³ per atom, 4.42 g/cm³", "Neighbours: Ti has 3 N at 2.07 Å, 3 Al at 2.81 Å and 9 Ti (3 at 2.89 and 6 at 2.96 Å). Al has 6 Ti at 2.81 Å and 6 Al at 2.96 Å [anticuboctahedron]. N has 6 Ti at 2.07 Å [NTi₆ octahedron].", "Formation energy: −1.268 eV per atom, from ω-Ti (space group P6/mmm; PBE0 puts this form 12 meV per atom lower than hcp Ti), fcc Al (space group Fm-3m) and N₂ molecules.", "Magnetism: no moments. No lower state with moments came from a search in r²SCAN, or from a start with high spins in PBE0.", "r²SCAN had relaxed the crystal to 13.06 Å³ per atom.", "Band gap (PBE0): none, so it is a metal."]}, "run_times": {"this_calculation": ["r²SCAN single point, 7 runs (8 atoms): from 7 s (162 k-points) to 17 s (1,156 k-points) on 4 vCPUs (Intel Xeon), summing to 83 s.", "r²SCAN relaxation (8 atoms, 441 k-points, 6 steps): 20 s on 4 vCPUs (Intel Xeon).", "r²SCAN relaxation (8 atoms, 1,156 k-points, 4 steps): 8 s on 16 vCPUs (Intel Xeon).", "PBE0 single point, 4 runs (8 atoms, 162 k-points): from 26 s to 98 s (spin-polarised) on 16 vCPUs (AMD EPYC), summing to 3.7 min.", "PBEsol+U single point, 2 runs (8 atoms, 50 k-points, spin-polarised): 6 to 7 s each on 4 vCPUs (Intel Xeon).", "PBEsol+U search for the lowest filling of the orbitals (8 atoms, 50 k-points, spin-polarised, light settings): 24 s on 4 vCPUs (Intel Xeon).", "PBE0 relaxation (8 atoms, 162 k-points, 5 steps): 1.9 min on 16 vCPUs (Intel Xeon).", "Together these used 1.7 vCPU-hours."]}}